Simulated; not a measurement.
{"material": "amorphous Ca₀.₇Si₀.₃O₁.₃ on GaN", "family": "amorphous insulators on GaN and silicon carbide", "design": {"channel": "GaN", "host": "Ca", "guest": "Si", "share": 0.3, "nitrogen": 0}, "what": "one periodic stack of amorphous Ca₀.₇Si₀.₃O₁.₃ and GaN(0001), with two interfaces", "formula": "Ca35Ga120H18N120O74Si15", "method": "Quenched from the melt with the learned potential PET-MAD, and partly relaxed in r²SCAN with the channel's inner planes held. The barriers use this stack's line-up, HSE06 edges for the channel, and dielectric-dependent PBE0 edges for the vibrating glass. The channel is two mirrored halves, whose backs are capped with hydrogen and face each other across a gap.", "check_against_measurements": {"summary": "Barriers for holes were compared with 18 photoemission values from three groups, mostly of simple oxides on GaN. A change of insulator within one group's values was 0.63 eV off, against 1.03 eV for predicting no change, but among the metal oxides alone it was hardly better than predicting no change. Barriers for electrons failed the same check (1.6 eV off, no better than no change), and oxynitrides, the interface's own dipole and the other properties are unchecked.", "properties": {"barrier for holes": {"bar": "missed, with an error in a change of 0.63 eV, where 0.5 was allowed and predicting no change gives 1.03", "least_change_taken_as_resolved": "0.65 eV"}}, "failed": {"barrier for electrons": "an error in a change of 1.63 eV, against a bar of 0.50 and 1.60 for predicting no change"}}, "known_limit": "Against 12 measured cases on GaN and SiC, ten of this method's conduction edges were within about 0.8 eV, as often high as low. MgO's was about 3 eV too low, and that of an oxide of Al and Ti 1.5 eV too high. So a change in the barrier for electrons between insulators was no better than predicting none.", "caveats": ["By our own rule, a cell is partly crystallised if its cations' strongest Bragg peak is over half a perfect crystal's. Glassy ones have 0.15 to 0.4 of it, and some lie between.", "The hybrid's gaps of these glasses can miss those of real films by about 2 eV either way. Silica's is 9.9 eV against a measured 8.9 (Afanas'ev and Stesmans, 2000), and MgO's barriers on GaN are 2.3 eV for holes and 0.1 for electrons, against a measured 1.2 and 2.8 (Supardan and colleagues, 2019)."], "quench_ps": 13.8, "partly_crystallised": false, "strongest_bragg_peak_of_the_cations": 0.3, "barriers_ev": {"electrons": 2.43, "holes": 0.754}, "r2scan_gap_at_one_k_point_ev": 1.63, "largest_force_left_ev_angstrom": 0.222, "structure_from_learned_potential": {"lattice_angstrom": [[9.567, 5.524, 0.0], [-9.567, 5.524, 0.0], [0.0, 0.0, 50.475]], "sites_fractional": [["Ga", 0.003, 0.4967, 0.5555], ["Ga", 0.1718, 0.8363, 0.5579], ["Ga", 0.9977, 0.9949, 0.5585], ["Ga", 0.1714, 0.3308, 0.5607], ["Ga", 0.3404, 0.6713, 0.5559], ["Ga", 0.3377, 0.1676, 0.5573], ["Ga", 0.5051, 0.5027, 0.5586], ["Ga", 0.6697, 0.8371, 0.5539], ["Ga", 0.5014, 0.9996, 0.5532], ["Ga", 0.6665, 0.3345, 0.5552], ["Ga", 0.8443, 0.6633, 0.5536], ["Ga", 0.8367, 0.1677, 0.5485], ["N", 0.1692, 0.6657, 0.5444], ["N", 0.3361, 0.0016, 0.5428], ["N", 0.1666, 0.1644, 0.5452], ["N", 0.3353, 0.4995, 0.5451], ["N", 0.5034, 0.8339, 0.5412], ["N", 0.5022, 0.3365, 0.5435], ["N", 0.6749, 0.6695, 0.5443], ["N", 0.8365, 0.0011, 0.5422], ["N", 0.6695, 0.1694, 0.5427], ["N", 0.8365, 0.4945, 0.5417], ["N", 0.0053, 0.8346, 0.5433], ["N", 0.0075, 0.3326, 0.5436], ["Ga", 0.1675, 0.6676, 0.5051], ["Ga", 0.3324, 0.0003, 0.5045], ["Ga", 0.1666, 0.1666, 0.506], ["Ga", 0.3334, 0.4993, 0.5057], ["Ga", 0.4998, 0.8327, 0.5034], ["Ga", 0.4993, 0.3337, 0.5048], ["Ga", 0.6669, 0.6658, 0.5048], ["Ga", 0.8344, 0.9983, 0.5034], ["Ga", 0.6655, 0.1673, 0.5033], ["Ga", 0.8336, 0.4991, 0.5036], ["Ga", 0.0016, 0.8344, 0.5047], ["Ga", 0.0041, 0.3356, 0.504], ["N", 0.0, 0.5, 0.4917], ["N", 0.1667, 0.8333, 0.4917], ["N", 0.0, 0.0, 0.4917], ["N", 0.1667, 0.3333, 0.4917], ["N", 0.3333, 0.6667, 0.4917], ["N", 0.3333, 0.1667, 0.4917], ["N", 0.5, 0.5, 0.4917], ["N", 0.6667, 0.8333, 0.4917], ["N", 0.5, 0.0, 0.4917], ["N", 0.6667, 0.3333, 0.4917], ["N", 0.8333, 0.6667, 0.4917], ["N", 0.8333, 0.1667, 0.4917], ["Ga", 0.0, 0.5, 0.453], ["Ga", 0.1667, 0.8333, 0.453], ["Ga", 0.0, 0.0, 0.453], ["Ga", 0.1667, 0.3333, 0.453], ["Ga", 0.3333, 0.6667, 0.453], ["Ga", 0.3333, 0.1667, 0.453], ["Ga", 0.5, 0.5, 0.453], ["Ga", 0.6667, 0.8333, 0.453], ["Ga", 0.5, 0.0, 0.453], ["Ga", 0.6667, 0.3333, 0.453], ["Ga", 0.8333, 0.6667, 0.453], ["Ga", 0.8333, 0.1667, 0.453], ["N", 0.1667, 0.6667, 0.4403], ["N", 0.3333, 1.0, 0.4403], ["N", 0.1667, 0.1667, 0.4403], ["N", 0.3333, 0.5, 0.4403], ["N", 0.5, 0.8333, 0.4403], ["N", 0.5, 0.3333, 0.4403], ["N", 0.6667, 0.6667, 0.4403], ["N", 0.8333, 1.0, 0.4403], ["N", 0.6667, 0.1667, 0.4403], ["N", 0.8333, 0.5, 0.4403], ["N", 0.0, 0.8333, 0.4403], ["N", 1.0, 0.3333, 0.4403], ["Ga", 0.1667, 0.6667, 0.4015], ["Ga", 0.3333, 1.0, 0.4015], ["Ga", 0.1667, 0.1667, 0.4015], ["Ga", 0.3333, 0.5, 0.4015], ["Ga", 0.5, 0.8333, 0.4015], ["Ga", 0.5, 0.3333, 0.4015], ["Ga", 0.6667, 0.6667, 0.4015], ["Ga", 0.8333, 1.0, 0.4015], ["Ga", 0.6667, 0.1667, 0.4015], ["Ga", 0.8333, 0.5, 0.4015], ["Ga", 0.0, 0.8333, 0.4015], ["Ga", 1.0, 0.3333, 0.4015], ["N", 0.0, 0.5, 0.3888], ["N", 0.1667, 0.8333, 0.3888], ["N", 0.0, 0.0, 0.3888], ["N", 0.1667, 0.3333, 0.3888], ["N", 0.3333, 0.6667, 0.3888], ["N", 0.3333, 0.1667, 0.3888], ["N", 0.5, 0.5, 0.3888], ["N", 0.6667, 0.8333, 0.3888], ["N", 0.5, 0.0, 0.3888], ["N", 0.6667, 0.3333, 0.3888], ["N", 0.8333, 0.6667, 0.3888], ["N", 0.8333, 0.1667, 0.3888], ["Ga", 0.0, 0.5, 0.3501], ["Ga", 0.1667, 0.8333, 0.3501], ["Ga", 0.0, 0.0, 0.3501], ["Ga", 0.1667, 0.3333, 0.3501], ["Ga", 0.3333, 0.6667, 0.3501], ["Ga", 0.3333, 0.1667, 0.3501], ["Ga", 0.5, 0.5, 0.3501], ["Ga", 0.6667, 0.8333, 0.3501], ["Ga", 0.5, 0.0, 0.3501], ["Ga", 0.6667, 0.3333, 0.3501], ["Ga", 0.8333, 0.6667, 0.3501], ["Ga", 0.8333, 0.1667, 0.3501], ["N", 0.1667, 0.6667, 0.3374], ["N", 0.3333, 1.0, 0.3374], ["N", 0.1667, 0.1667, 0.3374], ["N", 0.3333, 0.5, 0.3374], ["N", 0.5, 0.8333, 0.3374], ["N", 0.5, 0.3333, 0.3374], ["N", 0.6667, 0.6667, 0.3374], ["N", 0.8333, 1.0, 0.3374], ["N", 0.6667, 0.1667, 0.3374], ["N", 0.8333, 0.5, 0.3374], ["N", 0.0, 0.8333, 0.3374], ["N", 1.0, 0.3333, 0.3374], ["H", 0.3333, 1.0, 0.3172], ["H", 0.1667, 0.1667, 0.3172], ["H", 0.3333, 0.5, 0.3172], ["H", 0.5, 0.8333, 0.3172], ["H", 0.6667, 0.6667, 0.3172], ["H", 0.6667, 0.1667, 0.3172], ["H", 0.8333, 0.5, 0.3172], ["H", 0.0, 0.8333, 0.3172], ["H", 1.0, 0.3333, 0.3172], ["Ga", 0.0075, 0.5024, 0.0012], ["Ga", 0.1662, 0.8357, 0.9987], ["Ga", 0.9946, 0.0049, 0.9982], ["Ga", 0.1674, 0.3322, 0.0001], ["Ga", 0.3366, 0.6669, 0.0002], ["Ga", 0.33, 0.1654, 0.0011], ["Ga", 0.5048, 0.4991, 0.0016], ["Ga", 0.6693, 0.8332, 0.9981], ["Ga", 0.5, 0.0015, 0.9999], ["Ga", 0.668, 0.3307, 0.0071], ["Ga", 0.8337, 0.6613, 0.9977], ["Ga", 0.8356, 0.1801, 0.9983], ["N", 0.1714, 0.6725, 0.0128], ["N", 0.3331, 0.0006, 0.0124], ["N", 0.1645, 0.1662, 0.0128], ["N", 0.3365, 0.4987, 0.0129], ["N", 0.5014, 0.8342, 0.0116], ["N", 0.5001, 0.3302, 0.014], ["N", 0.6706, 0.6669, 0.0125], ["N", 0.8292, 0.0061, 0.0118], ["N", 0.6644, 0.1637, 0.0143], ["N", 0.8371, 0.4977, 0.0131], ["N", 0.9979, 0.8351, 0.011], ["N", 0.0046, 0.336, 0.0135], ["Ga", 0.168, 0.6684, 0.0513], ["Ga", 0.3332, 0.9995, 0.0512], ["Ga", 0.1652, 0.1662, 0.0513], ["Ga", 0.3331, 0.4996, 0.0515], ["Ga", 0.5009, 0.8333, 0.0508], ["Ga", 0.4986, 0.3328, 0.0527], ["Ga", 0.6681, 0.6678, 0.051], ["Ga", 0.8328, 0.0008, 0.0504], ["Ga", 0.6668, 0.1644, 0.0525], ["Ga", 0.8356, 0.502, 0.0522], ["Ga", 0.9999, 0.8342, 0.0502], ["Ga", 0.0002, 0.3328, 0.0516], ["N", 0.0, 0.5, 0.0641], ["N", 0.1667, 0.8333, 0.0641], ["N", 0.0, 0.0, 0.0641], ["N", 0.1667, 0.3333, 0.0641], ["N", 0.3333, 0.6667, 0.0641], ["N", 0.3333, 0.1667, 0.0641], ["N", 0.5, 0.5, 0.0641], ["N", 0.6667, 0.8333, 0.0641], ["N", 0.5, 0.0, 0.0641], ["N", 0.6667, 0.3333, 0.0641], ["N", 0.8333, 0.6667, 0.0641], ["N", 0.8333, 0.1667, 0.0641], ["Ga", 0.0, 0.5, 0.1029], ["Ga", 0.1667, 0.8333, 0.1029], ["Ga", 0.0, 0.0, 0.1029], ["Ga", 0.1667, 0.3333, 0.1029], ["Ga", 0.3333, 0.6667, 0.1029], ["Ga", 0.3333, 0.1667, 0.1029], ["Ga", 0.5, 0.5, 0.1029], ["Ga", 0.6667, 0.8333, 0.1029], ["Ga", 0.5, 0.0, 0.1029], ["Ga", 0.6667, 0.3333, 0.1029], ["Ga", 0.8333, 0.6667, 0.1029], ["Ga", 0.8333, 0.1667, 0.1029], ["N", 0.1667, 0.6667, 0.1156], ["N", 0.3333, 1.0, 0.1156], ["N", 0.1667, 0.1667, 0.1156], ["N", 0.3333, 0.5, 0.1156], ["N", 0.5, 0.8333, 0.1156], ["N", 0.5, 0.3333, 0.1156], ["N", 0.6667, 0.6667, 0.1156], ["N", 0.8333, 1.0, 0.1156], ["N", 0.6667, 0.1667, 0.1156], ["N", 0.8333, 0.5, 0.1156], ["N", 0.0, 0.8333, 0.1156], ["N", 1.0, 0.3333, 0.1156], ["Ga", 0.1667, 0.6667, 0.1544], ["Ga", 0.3333, 1.0, 0.1544], ["Ga", 0.1667, 0.1667, 0.1544], ["Ga", 0.3333, 0.5, 0.1544], ["Ga", 0.5, 0.8333, 0.1544], ["Ga", 0.5, 0.3333, 0.1544], ["Ga", 0.6667, 0.6667, 0.1544], ["Ga", 0.8333, 1.0, 0.1544], ["Ga", 0.6667, 0.1667, 0.1544], ["Ga", 0.8333, 0.5, 0.1544], ["Ga", 0.0, 0.8333, 0.1544], ["Ga", 1.0, 0.3333, 0.1544], ["N", 0.0, 0.5, 0.167], ["N", 0.1667, 0.8333, 0.167], ["N", 0.0, 0.0, 0.167], ["N", 0.1667, 0.3333, 0.167], ["N", 0.3333, 0.6667, 0.167], ["N", 0.3333, 0.1667, 0.167], ["N", 0.5, 0.5, 0.167], ["N", 0.6667, 0.8333, 0.167], ["N", 0.5, 0.0, 0.167], ["N", 0.6667, 0.3333, 0.167], ["N", 0.8333, 0.6667, 0.167], ["N", 0.8333, 0.1667, 0.167], ["Ga", 0.0, 0.5, 0.2058], ["Ga", 0.1667, 0.8333, 0.2058], ["Ga", 0.0, 0.0, 0.2058], ["Ga", 0.1667, 0.3333, 0.2058], ["Ga", 0.3333, 0.6667, 0.2058], ["Ga", 0.3333, 0.1667, 0.2058], ["Ga", 0.5, 0.5, 0.2058], ["Ga", 0.6667, 0.8333, 0.2058], ["Ga", 0.5, 0.0, 0.2058], ["Ga", 0.6667, 0.3333, 0.2058], ["Ga", 0.8333, 0.6667, 0.2058], ["Ga", 0.8333, 0.1667, 0.2058], ["N", 0.1667, 0.6667, 0.2185], ["N", 0.3333, 1.0, 0.2185], ["N", 0.1667, 0.1667, 0.2185], ["N", 0.3333, 0.5, 0.2185], ["N", 0.5, 0.8333, 0.2185], ["N", 0.5, 0.3333, 0.2185], ["N", 0.6667, 0.6667, 0.2185], ["N", 0.8333, 1.0, 0.2185], ["N", 0.6667, 0.1667, 0.2185], ["N", 0.8333, 0.5, 0.2185], ["N", 0.0, 0.8333, 0.2185], ["N", 1.0, 0.3333, 0.2185], ["H", 0.3333, 1.0, 0.2387], ["H", 0.1667, 0.1667, 0.2387], ["H", 0.3333, 0.5, 0.2387], ["H", 0.5, 0.8333, 0.2387], ["H", 0.6667, 0.6667, 0.2387], ["H", 0.6667, 0.1667, 0.2387], ["H", 0.8333, 0.5, 0.2387], ["H", 0.0, 0.8333, 0.2387], ["H", 1.0, 0.3333, 0.2387], ["O", 0.8453, 0.2089, 0.7406], ["O", 0.525, 0.5238, 0.5944], ["O", 0.7782, 0.8902, 0.7452], ["Ca", 0.3401, 0.8136, 0.7078], ["O", 0.1877, 0.5919, 0.6396], ["Ca", 0.6405, 0.4977, 0.7335], ["O", 0.1626, 0.3523, 0.9629], ["O", 0.5218, 0.9933, 0.5893], ["O", 0.0438, 0.1297, 0.6518], ["O", 0.5221, 0.0257, 0.9639], ["Ca", 0.3635, 0.0009, 0.6162], ["O", 0.1698, 0.5076, 0.9215], ["O", 0.8398, 0.6254, 0.9631], ["Si", 0.1357, 0.6121, 0.9033], ["O", 0.399, 0.9947, 0.6802], ["Ca", 0.2461, 0.2834, 0.675], ["O", 0.4399, 0.4621, 0.6508], ["O", 0.6836, 0.3514, 0.5923], ["O", 0.0479, 0.5185, 0.9651], ["O", 0.1473, 0.1055, 0.7507], ["O", 0.7554, 0.2527, 0.6957], ["O", 0.8659, 0.0454, 0.797], ["O", 0.8482, 0.4971, 0.634], ["Ca", 0.3406, 0.5358, 0.7251], ["O", 0.9802, 0.0288, 0.9629], ["O", 0.3631, 0.0308, 0.9249], ["O", 0.6633, 0.8591, 0.5908], ["Si", 0.5866, 0.2385, 0.7724], ["Ca", 0.7377, 0.715, 0.6072], ["Si", 0.7044, 0.8114, 0.8944], ["Ca", 0.7521, 0.0353, 0.9426], ["Si", 0.8335, 0.4768, 0.6026], ["O", 0.3552, 0.1727, 0.5931], ["Ca", 0.8058, 0.4501, 0.8062], ["O", 0.0209, 0.4694, 0.8017], ["Ca", 0.9521, 0.2683, 0.7812], ["O", 0.5699, 0.2795, 0.9435], ["O", 0.7151, 0.6823, 0.9086], ["Ca", 0.8297, 0.9958, 0.631], ["Si", 0.449, 0.3286, 0.9482], ["O", 0.538, 0.8706, 0.7994], ["Si", 0.1817, 0.5615, 0.6715], ["O", 0.7076, 0.2215, 0.7882], ["O", 0.1593, 0.8975, 0.6513], ["Si", 0.2796, 0.0274, 0.669], ["Ca", 0.5147, 0.6342, 0.9386], ["Ca", 0.0772, 0.706, 0.6264], ["Ca", 0.6229, 0.0409, 0.6714], ["Ca", 0.8682, 0.6683, 0.8783], ["O", 0.7938, 0.79, 0.6463], ["Ca", 0.8391, 0.4408, 0.9435], ["O", 0.1854, 0.8553, 0.9628], ["O", 0.8632, 0.6284, 0.5901], ["O", 0.0944, 0.3919, 0.6717], ["Ca", 0.7192, 0.9418, 0.8307], ["O", 0.2124, 0.8623, 0.7368], ["O", 0.2076, 0.0682, 0.6924], ["Ca", 0.9595, 0.9571, 0.7703], ["O", 0.5411, 0.7746, 0.9015], ["O", 0.2641, 0.6493, 0.7496], ["O", 0.1855, 0.8471, 0.5933], ["Ca", 0.2414, 0.5436, 0.7878], ["O", 0.3773, 0.6273, 0.8251], ["O", 0.3789, 0.352, 0.9227], ["Ca", 0.854, 0.4838, 0.6804], ["O", 0.0967, 0.6243, 0.6882], ["O", 0.7815, 0.6238, 0.6942], ["O", 0.5351, 0.8796, 0.6338], ["Ca", 0.5033, 0.3479, 0.622], ["Ca", 0.6113, 0.6567, 0.674], ["Ca", 0.9487, 0.8604, 0.6787], ["O", 0.6712, 0.8185, 0.9621], ["O", 0.9726, 0.5661, 0.904], ["Ca", 0.9352, 0.19, 0.6913], ["O", 0.4862, 0.866, 0.8504], ["Si", 0.2099, 0.2672, 0.743], ["O", 0.5203, 0.4719, 0.9657], ["O", 0.2101, 0.6214, 0.8752], ["O", 0.8921, 0.5955, 0.8406], ["Ca", 0.45, 0.915, 0.8923], ["O", 0.3275, 0.1961, 0.9651], ["O", 0.2741, 0.7834, 0.8121], ["O", 0.5749, 0.6685, 0.7204], ["O", 0.6175, 0.098, 0.9158], ["O", 0.9649, 0.4604, 0.5919], ["O", 0.8449, 0.4542, 0.731], ["Si", 0.2075, 0.8921, 0.932], ["Si", 0.7687, 0.2853, 0.7272], ["Ca", 0.344, 0.5303, 0.6192], ["O", 0.8087, 0.1663, 0.6474], ["Ca", 0.1499, 0.1595, 0.9353], ["O", 0.8205, 0.236, 0.965], ["Ca", 0.0969, 0.6136, 0.8364], ["O", 0.1461, 0.2931, 0.7157], ["O", 0.3541, 0.1557, 0.6472], ["Ca", 0.1507, 0.1124, 0.6162], ["Si", 0.6597, 0.841, 0.7221], ["O", 0.1662, 0.33, 0.5972], ["O", 0.3871, 0.7148, 0.5918], ["Si", 0.5216, 0.1115, 0.9382], ["O", 0.7163, 0.7946, 0.8625], ["Ca", 0.3455, 0.8712, 0.7706], ["Ca", 0.878, 0.8196, 0.9416], ["Si", 0.4179, 0.7919, 0.8219], ["Ca", 0.4205, 0.6285, 0.8672], ["O", 0.5495, 0.8956, 0.7304], ["Ca", 0.0034, 0.3328, 0.6301], ["O", 0.8208, 0.9557, 0.9075], ["O", 0.23, 0.7743, 0.9152], ["Si", 0.175, 0.4996, 0.9538], ["O", 0.7302, 0.9124, 0.6932], ["O", 0.6086, 0.2282, 0.739], ["O", 0.3798, 0.3432, 0.7349], ["O", 0.4329, 0.1045, 0.7749], ["O", 0.6258, 0.3998, 0.7771], ["O", 0.1828, 0.3497, 0.7669], ["Ca", 0.6869, 0.0136, 0.7673], ["O", 0.3261, 0.6285, 0.9636], ["Ca", 0.0667, 0.6324, 0.7343], ["Ca", 0.3286, 0.0949, 0.7321], ["Si", 0.5244, 0.8591, 0.6026], ["O", 0.9555, 0.9701, 0.5935], ["O", 0.0915, 0.9198, 0.9191], ["O", 0.335, 0.6279, 0.6854]]}, "structure_after_r2scan": {"lattice_angstrom": [[9.567, 5.524, 0.0], [-9.567, 5.524, 0.0], [0.0, 0.0, 50.475]], "sites_fractional": [["Ga", 0.9991, 0.4959, 0.5547], ["Ga", 0.1664, 0.8331, 0.5583], ["Ga", 0.9978, 0.9981, 0.5589], ["Ga", 0.1681, 0.3328, 0.5608], ["Ga", 0.3378, 0.6705, 0.5555], ["Ga", 0.3344, 0.1676, 0.5577], ["Ga", 0.5004, 0.5015, 0.5585], ["Ga", 0.6686, 0.8367, 0.5527], ["Ga", 0.5001, 0.9982, 0.5549], ["Ga", 0.6623, 0.3334, 0.5541], ["Ga", 0.8404, 0.6634, 0.5534], ["Ga", 0.8354, 0.1675, 0.5492], ["N", 0.1666, 0.6648, 0.5441], ["N", 0.3348, 0.0002, 0.5437], ["N", 0.1655, 0.1666, 0.5452], ["N", 0.3325, 0.4994, 0.5448], ["N", 0.5014, 0.8348, 0.5412], ["N", 0.498, 0.3354, 0.5431], ["N", 0.6713, 0.6679, 0.5438], ["N", 0.8363, 0.0018, 0.542], ["N", 0.6667, 0.1671, 0.543], ["N", 0.8332, 0.4952, 0.5412], ["N", 0.0021, 0.8352, 0.5435], ["N", 0.0049, 0.3324, 0.5432], ["Ga", 0.1672, 0.6676, 0.5051], ["Ga", 0.3326, 0.0003, 0.5052], ["Ga", 0.1664, 0.1671, 0.5062], ["Ga", 0.3329, 0.4991, 0.5057], ["Ga", 0.4993, 0.8333, 0.5035], ["Ga", 0.4983, 0.3336, 0.5048], ["Ga", 0.6665, 0.6653, 0.5047], ["Ga", 0.8349, 0.999, 0.5035], ["Ga", 0.665, 0.1666, 0.5036], ["Ga", 0.8334, 0.4995, 0.5034], ["Ga", 0.0014, 0.8348, 0.505], ["Ga", 0.0036, 0.3351, 0.5041], ["N", 0.0, 0.5, 0.4917], ["N", 0.1667, 0.8333, 0.4917], ["N", 0.0, 0.0, 0.4917], ["N", 0.1667, 0.3333, 0.4917], ["N", 0.3333, 0.6667, 0.4917], ["N", 0.3333, 0.1667, 0.4917], ["N", 0.5, 0.5, 0.4917], ["N", 0.6667, 0.8333, 0.4917], ["N", 0.5, 0.0, 0.4917], ["N", 0.6667, 0.3333, 0.4917], ["N", 0.8333, 0.6667, 0.4917], ["N", 0.8333, 0.1667, 0.4917], ["Ga", 0.0, 0.5, 0.453], ["Ga", 0.1667, 0.8333, 0.453], ["Ga", 0.0, 0.0, 0.453], ["Ga", 0.1667, 0.3333, 0.453], ["Ga", 0.3333, 0.6667, 0.453], ["Ga", 0.3333, 0.1667, 0.453], ["Ga", 0.5, 0.5, 0.453], ["Ga", 0.6667, 0.8333, 0.453], ["Ga", 0.5, 0.0, 0.453], ["Ga", 0.6667, 0.3333, 0.453], ["Ga", 0.8333, 0.6667, 0.453], ["Ga", 0.8333, 0.1667, 0.453], ["N", 0.1667, 0.6667, 0.4403], ["N", 0.3333, 1.0, 0.4403], ["N", 0.1667, 0.1667, 0.4403], ["N", 0.3333, 0.5, 0.4403], ["N", 0.5, 0.8333, 0.4403], ["N", 0.5, 0.3333, 0.4403], ["N", 0.6667, 0.6667, 0.4403], ["N", 0.8333, 1.0, 0.4403], ["N", 0.6667, 0.1667, 0.4403], ["N", 0.8333, 0.5, 0.4403], ["N", 0.0, 0.8333, 0.4403], ["N", 1.0, 0.3333, 0.4403], ["Ga", 0.1667, 0.6667, 0.4015], ["Ga", 0.3333, 1.0, 0.4015], ["Ga", 0.1667, 0.1667, 0.4015], ["Ga", 0.3333, 0.5, 0.4015], ["Ga", 0.5, 0.8333, 0.4015], ["Ga", 0.5, 0.3333, 0.4015], ["Ga", 0.6667, 0.6667, 0.4015], ["Ga", 0.8333, 1.0, 0.4015], ["Ga", 0.6667, 0.1667, 0.4015], ["Ga", 0.8333, 0.5, 0.4015], ["Ga", 0.0, 0.8333, 0.4015], ["Ga", 1.0, 0.3333, 0.4015], ["N", 0.0, 0.5, 0.3888], ["N", 0.1667, 0.8333, 0.3888], ["N", 0.0, 0.0, 0.3888], ["N", 0.1667, 0.3333, 0.3888], ["N", 0.3333, 0.6667, 0.3888], ["N", 0.3333, 0.1667, 0.3888], ["N", 0.5, 0.5, 0.3888], ["N", 0.6667, 0.8333, 0.3888], ["N", 0.5, 0.0, 0.3888], ["N", 0.6667, 0.3333, 0.3888], ["N", 0.8333, 0.6667, 0.3888], ["N", 0.8333, 0.1667, 0.3888], ["Ga", 0.0, 0.5, 0.3501], ["Ga", 0.1667, 0.8333, 0.3501], ["Ga", 0.0, 0.0, 0.3501], ["Ga", 0.1667, 0.3333, 0.3501], ["Ga", 0.3333, 0.6667, 0.3501], ["Ga", 0.3333, 0.1667, 0.3501], ["Ga", 0.5, 0.5, 0.3501], ["Ga", 0.6667, 0.8333, 0.3501], ["Ga", 0.5, 0.0, 0.3501], ["Ga", 0.6667, 0.3333, 0.3501], ["Ga", 0.8333, 0.6667, 0.3501], ["Ga", 0.8333, 0.1667, 0.3501], ["N", 0.1667, 0.6667, 0.3374], ["N", 0.3333, 1.0, 0.3374], ["N", 0.1667, 0.1667, 0.3374], ["N", 0.3333, 0.5, 0.3374], ["N", 0.5, 0.8333, 0.3374], ["N", 0.5, 0.3333, 0.3374], ["N", 0.6667, 0.6667, 0.3374], ["N", 0.8333, 1.0, 0.3374], ["N", 0.6667, 0.1667, 0.3374], ["N", 0.8333, 0.5, 0.3374], ["N", 0.0, 0.8333, 0.3374], ["N", 1.0, 0.3333, 0.3374], ["H", 0.3333, 1.0, 0.3172], ["H", 0.1667, 0.1667, 0.3172], ["H", 0.3333, 0.5, 0.3172], ["H", 0.5, 0.8333, 0.3172], ["H", 0.6667, 0.6667, 0.3172], ["H", 0.6667, 0.1667, 0.3172], ["H", 0.8333, 0.5, 0.3172], ["H", 0.0, 0.8333, 0.3172], ["H", 1.0, 0.3333, 0.3172], ["Ga", 0.0064, 0.5022, 0.0016], ["Ga", 0.1661, 0.8356, 0.9988], ["Ga", 0.993, 0.0044, 0.9978], ["Ga", 0.1666, 0.3328, 0.0001], ["Ga", 0.3352, 0.6667, 0.0001], ["Ga", 0.3293, 0.1656, 0.0012], ["Ga", 0.5042, 0.499, 0.0014], ["Ga", 0.668, 0.8326, 0.9978], ["Ga", 0.4995, 0.0014, 0.0001], ["Ga", 0.6673, 0.3302, 0.0068], ["Ga", 0.8333, 0.662, 0.9975], ["Ga", 0.8346, 0.1795, 0.9982], ["N", 0.1709, 0.6723, 0.0129], ["N", 0.3328, 0.0011, 0.0125], ["N", 0.1634, 0.1663, 0.0126], ["N", 0.336, 0.499, 0.0128], ["N", 0.5003, 0.8337, 0.0116], ["N", 0.4997, 0.3304, 0.0139], ["N", 0.6699, 0.6669, 0.0124], ["N", 0.8281, 0.0055, 0.0117], ["N", 0.664, 0.1637, 0.0143], ["N", 0.8362, 0.498, 0.013], ["N", 0.9979, 0.8354, 0.0109], ["N", 0.0037, 0.3356, 0.0136], ["Ga", 0.1681, 0.6685, 0.0514], ["Ga", 0.3332, 0.9996, 0.0512], ["Ga", 0.1648, 0.1661, 0.0512], ["Ga", 0.3331, 0.4996, 0.0514], ["Ga", 0.5007, 0.8332, 0.0507], ["Ga", 0.4986, 0.3329, 0.0526], ["Ga", 0.6681, 0.6679, 0.0509], ["Ga", 0.8324, 0.0008, 0.0503], ["Ga", 0.6668, 0.1645, 0.0524], ["Ga", 0.8353, 0.502, 0.0521], ["Ga", 0.9997, 0.8343, 0.0501], ["Ga", 0.0001, 0.3327, 0.0516], ["N", 0.0, 0.5, 0.0641], ["N", 0.1667, 0.8333, 0.0641], ["N", 0.0, 0.0, 0.0641], ["N", 0.1667, 0.3333, 0.0641], ["N", 0.3333, 0.6667, 0.0641], ["N", 0.3333, 0.1667, 0.0641], ["N", 0.5, 0.5, 0.0641], ["N", 0.6667, 0.8333, 0.0641], ["N", 0.5, 0.0, 0.0641], ["N", 0.6667, 0.3333, 0.0641], ["N", 0.8333, 0.6667, 0.0641], ["N", 0.8333, 0.1667, 0.0641], ["Ga", 0.0, 0.5, 0.1029], ["Ga", 0.1667, 0.8333, 0.1029], ["Ga", 0.0, 0.0, 0.1029], ["Ga", 0.1667, 0.3333, 0.1029], ["Ga", 0.3333, 0.6667, 0.1029], ["Ga", 0.3333, 0.1667, 0.1029], ["Ga", 0.5, 0.5, 0.1029], ["Ga", 0.6667, 0.8333, 0.1029], ["Ga", 0.5, 0.0, 0.1029], ["Ga", 0.6667, 0.3333, 0.1029], ["Ga", 0.8333, 0.6667, 0.1029], ["Ga", 0.8333, 0.1667, 0.1029], ["N", 0.1667, 0.6667, 0.1156], ["N", 0.3333, 1.0, 0.1156], ["N", 0.1667, 0.1667, 0.1156], ["N", 0.3333, 0.5, 0.1156], ["N", 0.5, 0.8333, 0.1156], ["N", 0.5, 0.3333, 0.1156], ["N", 0.6667, 0.6667, 0.1156], ["N", 0.8333, 1.0, 0.1156], ["N", 0.6667, 0.1667, 0.1156], ["N", 0.8333, 0.5, 0.1156], ["N", 0.0, 0.8333, 0.1156], ["N", 1.0, 0.3333, 0.1156], ["Ga", 0.1667, 0.6667, 0.1544], ["Ga", 0.3333, 1.0, 0.1544], ["Ga", 0.1667, 0.1667, 0.1544], ["Ga", 0.3333, 0.5, 0.1544], ["Ga", 0.5, 0.8333, 0.1544], ["Ga", 0.5, 0.3333, 0.1544], ["Ga", 0.6667, 0.6667, 0.1544], ["Ga", 0.8333, 1.0, 0.1544], ["Ga", 0.6667, 0.1667, 0.1544], ["Ga", 0.8333, 0.5, 0.1544], ["Ga", 0.0, 0.8333, 0.1544], ["Ga", 1.0, 0.3333, 0.1544], ["N", 0.0, 0.5, 0.167], ["N", 0.1667, 0.8333, 0.167], ["N", 0.0, 0.0, 0.167], ["N", 0.1667, 0.3333, 0.167], ["N", 0.3333, 0.6667, 0.167], ["N", 0.3333, 0.1667, 0.167], ["N", 0.5, 0.5, 0.167], ["N", 0.6667, 0.8333, 0.167], ["N", 0.5, 0.0, 0.167], ["N", 0.6667, 0.3333, 0.167], ["N", 0.8333, 0.6667, 0.167], ["N", 0.8333, 0.1667, 0.167], ["Ga", 0.0, 0.5, 0.2058], ["Ga", 0.1667, 0.8333, 0.2058], ["Ga", 0.0, 0.0, 0.2058], ["Ga", 0.1667, 0.3333, 0.2058], ["Ga", 0.3333, 0.6667, 0.2058], ["Ga", 0.3333, 0.1667, 0.2058], ["Ga", 0.5, 0.5, 0.2058], ["Ga", 0.6667, 0.8333, 0.2058], ["Ga", 0.5, 0.0, 0.2058], ["Ga", 0.6667, 0.3333, 0.2058], ["Ga", 0.8333, 0.6667, 0.2058], ["Ga", 0.8333, 0.1667, 0.2058], ["N", 0.1667, 0.6667, 0.2185], ["N", 0.3333, 1.0, 0.2185], ["N", 0.1667, 0.1667, 0.2185], ["N", 0.3333, 0.5, 0.2185], ["N", 0.5, 0.8333, 0.2185], ["N", 0.5, 0.3333, 0.2185], ["N", 0.6667, 0.6667, 0.2185], ["N", 0.8333, 1.0, 0.2185], ["N", 0.6667, 0.1667, 0.2185], ["N", 0.8333, 0.5, 0.2185], ["N", 0.0, 0.8333, 0.2185], ["N", 1.0, 0.3333, 0.2185], ["H", 0.3333, 1.0, 0.2387], ["H", 0.1667, 0.1667, 0.2387], ["H", 0.3333, 0.5, 0.2387], ["H", 0.5, 0.8333, 0.2387], ["H", 0.6667, 0.6667, 0.2387], ["H", 0.6667, 0.1667, 0.2387], ["H", 0.8333, 0.5, 0.2387], ["H", 0.0, 0.8333, 0.2387], ["H", 1.0, 0.3333, 0.2387], ["O", 0.8237, 0.1908, 0.74], ["O", 0.5149, 0.5234, 0.5941], ["O", 0.749, 0.8695, 0.7434], ["Ca", 0.3202, 0.8292, 0.7084], ["O", 0.161, 0.6067, 0.6384], ["Ca", 0.5991, 0.463, 0.7303], ["O", 0.1604, 0.353, 0.9629], ["O", 0.5179, 0.9865, 0.5916], ["O", 0.0459, 0.1292, 0.6562], ["O", 0.5227, 0.0254, 0.9641], ["Ca", 0.3462, 0.9935, 0.615], ["O", 0.161, 0.507, 0.9217], ["O", 0.8371, 0.6262, 0.9628], ["Si", 0.1259, 0.6101, 0.9031], ["O", 0.3908, 0.9712, 0.6721], ["Ca", 0.2783, 0.2911, 0.6775], ["O", 0.4222, 0.4658, 0.6495], ["O", 0.6687, 0.3485, 0.5908], ["O", 0.0437, 0.5173, 0.9655], ["O", 0.1056, 0.1137, 0.7462], ["O", 0.7292, 0.224, 0.6949], ["O", 0.8381, 0.0263, 0.7939], ["O", 0.8288, 0.4805, 0.6324], ["Ca", 0.3291, 0.5536, 0.7228], ["O", 0.9741, 0.0264, 0.9626], ["O", 0.363, 0.0276, 0.9252], ["O", 0.6671, 0.8605, 0.5891], ["Si", 0.569, 0.228, 0.7717], ["Ca", 0.7206, 0.7066, 0.6077], ["Si", 0.6894, 0.8017, 0.8932], ["Ca", 0.7506, 0.0335, 0.942], ["Si", 0.8195, 0.4712, 0.601], ["O", 0.346, 0.1724, 0.5935], ["Ca", 0.7886, 0.4382, 0.8043], ["O", 0.0044, 0.4617, 0.7999], ["Ca", 0.9316, 0.2557, 0.7795], ["O", 0.5679, 0.2776, 0.9438], ["O", 0.7018, 0.6743, 0.908], ["Ca", 0.8309, 0.9885, 0.6306], ["Si", 0.447, 0.3269, 0.9482], ["O", 0.5017, 0.862, 0.7977], ["Si", 0.1353, 0.5799, 0.6704], ["O", 0.6874, 0.2078, 0.7875], ["O", 0.1601, 0.9313, 0.6473], ["Si", 0.2906, 0.0354, 0.6666], ["Ca", 0.5078, 0.6308, 0.9381], ["Ca", 0.0318, 0.7224, 0.6289], ["Ca", 0.6146, 0.0167, 0.6708], ["Ca", 0.8302, 0.6295, 0.8771], ["O", 0.8282, 0.7799, 0.6451], ["Ca", 0.8372, 0.4403, 0.9438], ["O", 0.1884, 0.8508, 0.9631], ["O", 0.8497, 0.6256, 0.59], ["O", 0.0231, 0.4128, 0.6717], ["Ca", 0.6952, 0.9238, 0.8274], ["O", 0.1613, 0.8607, 0.7407], ["O", 0.228, 0.066, 0.693], ["Ca", 0.9354, 0.9439, 0.7665], ["O", 0.5274, 0.7669, 0.901], ["O", 0.2532, 0.6703, 0.7481], ["O", 0.1675, 0.8342, 0.5935], ["Ca", 0.2238, 0.5478, 0.7852], ["O", 0.3457, 0.6236, 0.8245], ["O", 0.3777, 0.3498, 0.9225], ["Ca", 0.8184, 0.4479, 0.6781], ["O", 0.056, 0.6585, 0.6842], ["O", 0.6619, 0.496, 0.6895], ["O", 0.55, 0.8437, 0.6336], ["Ca", 0.5025, 0.3547, 0.6222], ["Ca", 0.6172, 0.6425, 0.6711], ["Ca", 0.9836, 0.9199, 0.6764], ["O", 0.667, 0.8165, 0.9618], ["O", 0.9614, 0.5611, 0.9039], ["Ca", 0.929, 0.1972, 0.6879], ["O", 0.4736, 0.8624, 0.8496], ["Si", 0.1835, 0.2766, 0.7381], ["O", 0.5173, 0.4705, 0.9656], ["O", 0.1972, 0.6149, 0.875], ["O", 0.8676, 0.5692, 0.8399], ["Ca", 0.4444, 0.9139, 0.8921], ["O", 0.3254, 0.1951, 0.9652], ["O", 0.2465, 0.7878, 0.8154], ["O", 0.561, 0.6628, 0.7146], ["O", 0.6165, 0.0971, 0.9157], ["O", 0.9456, 0.4489, 0.5898], ["O", 0.8309, 0.4367, 0.7289], ["Si", 0.2058, 0.8924, 0.9326], ["Si", 0.7477, 0.2665, 0.7258], ["Ca", 0.3254, 0.5412, 0.6212], ["O", 0.7988, 0.153, 0.6447], ["Ca", 0.1481, 0.1588, 0.9354], ["O", 0.8175, 0.2346, 0.965], ["Ca", 0.0766, 0.5948, 0.8365], ["O", 0.138, 0.3119, 0.7098], ["O", 0.3695, 0.1752, 0.6484], ["Ca", 0.1539, 0.1361, 0.6176], ["Si", 0.6528, 0.8339, 0.717], ["O", 0.1571, 0.338, 0.5972], ["O", 0.3864, 0.7134, 0.591], ["Si", 0.5214, 0.1099, 0.9383], ["O", 0.6909, 0.7787, 0.8613], ["Ca", 0.2978, 0.8679, 0.7739], ["Ca", 0.8718, 0.8174, 0.94], ["Si", 0.3913, 0.7901, 0.822], ["Ca", 0.4096, 0.6282, 0.8655], ["O", 0.5463, 0.8972, 0.7204], ["Ca", 0.9772, 0.3462, 0.6287], ["O", 0.8072, 0.9455, 0.9063], ["O", 0.2194, 0.7729, 0.9145], ["Si", 0.1705, 0.4996, 0.9537], ["O", 0.7482, 0.9048, 0.69], ["O", 0.5884, 0.2112, 0.7386], ["O", 0.3523, 0.3346, 0.7318], ["O", 0.4106, 0.1017, 0.7752], ["O", 0.6076, 0.3889, 0.7757], ["O", 0.1636, 0.3652, 0.7615], ["Ca", 0.6563, 0.9941, 0.7637], ["O", 0.322, 0.6283, 0.9635], ["Ca", 0.0425, 0.6299, 0.7311], ["Ca", 0.2941, 0.0952, 0.7361], ["Si", 0.5268, 0.8508, 0.6026], ["O", 0.9644, 0.9895, 0.594], ["O", 0.0937, 0.9294, 0.9213], ["O", 0.2777, 0.6317, 0.6872]]}, "definitions": "The barrier for holes is the channel's valence edge less the insulator's, and that for electrons is the insulator's conduction edge less the channel's. By our own rule, the glass's valence edge passes over one filled level for every 20 anions, which in oxides usually puts it 0.2 to 0.7 eV under the highest, and with nitrogen can put it further. Its conduction edge passes over up to as many empty levels that are spread over fewer than ten atoms.", "run_times": ["r²SCAN and HSE06 on the channel's crystal (4 atoms): 11 s on 16 vCPUs (Intel Xeon).", "melt, quench and vibrations of the glass with PET-MAD, 6 runs (115 atoms): 1,193 to 2,113 s each on 4 vCPUs (Intel Xeon).", "r²SCAN relaxation of the glass in the DFT code, 6 runs (115 atoms): 186 to 749 s each on 16 vCPUs (AMD EPYC).", "levels of the glass in the DFT code, once with HSE06 and twice with dielectric-dependent PBE0, 6 runs (115 atoms): 310 to 515 s each on 16 vCPUs (AMD EPYC).", "melt and quench of the insulator on the channel with PET-MAD, 10 runs (292 atoms): 948 to 1,615 s each on 16 vCPUs (AMD EPYC, Intel Xeon).", "r²SCAN relaxation of the stack in the DFT code, 10 runs (382 atoms): 313 to 1,161 s each on 16 vCPUs (Intel Xeon)."]}